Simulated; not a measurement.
{"formula": "Sc4ON", "space_group": "Imma", "property": "magnetic moments under pressure", "method": {"name": "r²SCAN, from cells of slightly less and more volume with the shape and atoms relaxed, at 0 K", "program": "dft", "known_error": "In our tests of r²SCAN on three strongly magnetic metals, the net moment's fall with pressure was within 12% of the measured one in two of them, but three times too small in YFe₂, and in 29 crystals whose d ln m/d ln V was 1 or more, another meta-GGA found no magnetic order in half, and typically differed by a factor of two in the rest."}, "caution": "The crystal's structure or ground state is in some doubt; see the notes after the results.", "values": {"log_moment_slope_with_log_volume": null, "hydrostatic_bulk_modulus_GPa": 112}, "structure": {"cell": {"a": 6.431, "b": 6.435, "c": 9.076}, "sites": [["Sc", "8h", 0, 0.0129, 0.2467], ["Sc", "8i", 0.2412, 0.25, 0.007], ["O", "4a", 0, 0, 0], ["N", "4c", 0.25, 0.25, 0.25]], "relaxed_in": "r²SCAN", "starting_structure": "a calculated one from the Alexandria database"}, "ground_state": {"method": "r²SCAN", "program": "dft", "energy_above_hull_meV_per_atom": 85, "magnetic_order": "ferromagnetic", "kind_of_order_is_decided_in_this_method": false}, "notes_on_the_results": {"notes": ["With 2% less and more volume (steps of 0.02 in ln V), and the shape and atoms relaxed, in the same magnetic order, the pressure changes by +2.32 and −2.14 GPa, which is a bulk modulus of 112 GPa. Each 1% of volume changes a by 0.32%, b by 0.35% and c by 0.33%.", "The moments are too weak for a slope, at 0.036 μB per atom. From the squeezed cell to the stretched one, the integral of the spin density's size is 0.038, 0.036 and 0.036 μB per atom.", "The remaining notes are on the crystal's structure and ground state.", "The magnetic order is undecided, since a rougher run with opposed spins, which are slight within the atomic spheres, ended near or below parallel spins and wasn't followed up. DFT often gives a metal weak moments that the real one lacks, so this one's may not be real."]}, "run_times": {"this_property": ["r²SCAN relaxation in a fixed cell, 6 runs (12 atoms, 8×8×8 k-mesh, spin-polarised): from 34 s (2 steps) to 75 s (3 steps) on 16 vCPUs, summing to 5.0 min."]}}